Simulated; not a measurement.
{"formula": "K4ReO5", "space_group": "I4", "property": "band gap", "method": {"name": "HSE06, without phonons or spin–orbit coupling", "program": "dft", "known_error": "In our one test on a magnet of a 4d or 5d metal HSE06's gap was about 2 eV wider than the measured one, and in 44 magnetic insulators of 3d metals it missed by 0.7 eV on average."}, "notes": ["The least direct gap is taken within one spin.", "HSE06's band edges were sought on its k-mesh, at points where the ground state's bands lie at or near their edges, and where its own levels pointed to a narrower gap. So a place that symmetry doesn't fix is usually taken from those bands, and is only rough.", "Spin–orbit coupling, which is left out, may change this gap.", "An atomic sphere holds only a third to three quarters of a 4d or 5d ion's spin.", "Coordinates of k are in the reciprocal axes of the conventional cell.", "The remaining notes are on the crystal's structure and ground state.", "The magnetic orders were compared without spin–orbit coupling, which is strong on Re, and can change which is lowest.", "r²SCAN can choose the wrong magnetic order, or give one to a crystal that really has none."], "structure": {"cell": {"a": 7.892, "c": 5.659}, "sites": [["K", "8c", 0.0945, 0.3018, 0], ["Re", "2a", 0, 0, 0.4541], ["O", "2a", 0, 0, 0.1428], ["O", "8c", 0.0742, 0.2208, 0.5418]], "relaxed_in": "r²SCAN", "starting_structure": "a calculated one from the Alexandria database"}, "values": {"band_gap_eV": 2.13, "gap_type": "indirect", "valence_top_at": "Γ", "conduction_bottom_at": "zone-boundary point k = (0.5, 0.5, 0)", "least_direct_gap_eV": 2.17, "least_direct_gap_at": "near k = (0.28, 0.19, 0.04)", "band_gap_with_spin_orbit_eV": null, "sizes_of_the_largest_moments_within_atomic_spheres_μB": {"Re": 0.37}}, "ground_state": {"method": "r²SCAN", "program": "dft", "energy_above_hull_meV_per_atom": 50, "band_gap_eV": 0.85, "band_gap_with_spin_orbit_eV": 0.76, "magnetic_order": "ferromagnetic"}, "notes_on_the_results": {"notes": ["Both edges belong to the majority spin.", "HSE06 with spin–orbit coupling isn't set up here for magnets. The change that the coupling makes in r²SCAN would leave a gap of 2.04 eV, but what it does to this partly filled shell there needn't hold in HSE06."]}, "run_times": {"this_property": ["HSE06 single point with band energies (10 atoms, 45 k-points, bands at 7 k-points, spin-polarised): 34 s on 16 vCPUs (Intel Xeon)."]}}